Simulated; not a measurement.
{"title": "A matched pair for the selective deposition of HfO₂: HfCl₄, with NMe₃ as the inhibitor, on W(110) and on Si₃N₄", "precursor": "HfCl₄ [hafnium tetrachloride]", "inhibitor": "NMe₃ [trimethylamine]", "co-reactant": "H₂O [water]", "series": ["Selective deposition: each precursor, after NMe₃ [trimethylamine], on two surfaces. The first is bare W(110), and the second is amorphous Si₃N₄ with 4.3 NH₂ and 4.3 NH per nm²", "Selective deposition: HfCl₄ [hafnium tetrachloride], after each inhibitor, on two surfaces. The first is bare W(110), and the second is amorphous Si₃N₄ with 4.3 NH₂ and 4.3 NH per nm²"], "method": "Plane-wave PAW DFT, on periodic slabs. Learned potentials quenched any glass and proposed the poses and paths, and r²SCAN+rVV10 refined the lowest, so it gives the structures, bond lengths and charges. The other functionals' energies are single points on those structures, with hybrids only where the slab has a gap. A lower pose or path may exist, and only a few sorts of first reaction were searched. On a layer those were up to three sorts at what is left of the surface, and one attack on the inhibitor.", "known_errors": "Such calculations failed our test of whether they predict a measured selectivity. A kinetic rule, which we fixed beforehand, turned their energies into a call of growth on one surface, on the other, or with no selectivity. It was right for 22 of 50 published cases (44%), where always saying “no selectivity” is right for 25. Of the 25 selective cases it got 6 and had 3 backwards, and it called 9 of the other 25 selective. Where all the functionals agreed it was right for 19 of 38. On 24 further cases it got 11, as does that same guess. This tests the slabs, the energies and that rule together, and says nothing of any one energy's accuracy. The simpler comparisons of rates that are given here weren't tested themselves, and neither they nor the methods' agreement should be read as a forecast of whether or where a film grows. Each surface is one small, ideal patch, which is taken to stay as it is. A rate is that of the most reactive site that was found, however scarce, so a face with few such sites can seem as reactive as one with many. Steps, grain boundaries, dirt, later reactions, the precursor's decomposition in the gas and the growth of nuclei are left out, so a ratio of first steps' rates isn't a film's selectivity. This method's transition states missed our check against measurements: r²SCAN+rVV10 put 18 of 19, mostly of small molecules on silicon and metals, lower against the gas than experiments do, and was off by 0.38 eV on average (76% of their mean size, or 3.7 decades in a rate at 250 °C), and rev-vdW-DF2 by 0.30 eV (59%). A second check judged r²SCAN+rVV10's mean errors by pass marks that we fixed beforehand. Its measurements are mostly of small molecules, and its desorptions mostly of weakly bound ones, near 200 K. The 55 free-energy barriers to desorption from metals were 22% off, mostly too high, which passes, but is no better than guessing one value for all (rev-vdW-DF2 was 30% off, mostly too low, and misses). Without Au and Ag r²SCAN+rVV10's error is 32%, which would miss. The 31 on bare oxides and graphite were 18% off, which passes (rev-vdW-DF2 was 29% off, and misses). The 20 prefactors of desorption were 1.5 decades off, mostly too high, which only just passes, but is no better than guessing one value for all. The 16 free-energy barriers to a first reaction on metals were 26% off, mostly too low, which misses (rev-vdW-DF2 was 26% off, mostly too low, and misses). The 14 free-energy barriers to a layer's decomposition on metals were 51% off, mostly too high, which misses, and is no better than guessing one value for all (rev-vdW-DF2 was 50% off, and misses). The worst was four times too high, in a perfect layer that left its fragments no free site, and 3 more layers gave no value. The 10 chances that a precursor reacts at a collision were 4.2 decades off, too high in 8, which misses, and is no better than guessing one value for all (rev-vdW-DF2 was 4.0 decades off, too high in 8, and misses). About half of those references are our estimates from the dose that saturates a face, whereas the calculation is for its best site. The 12 chances that H₂ or CH₄ reacts at a collision with a metal were 1.6 decades off, too high in 12, which passes (rev-vdW-DF2 was 1.0 decades off, too high in 10, and passes). The 43 full layers' densities were 27% off, which misses. On metals the outcome was right for 42 of 43 molecules that react on heating, and 18 of 27 that leave whole, which misses. Another 5 of its slowest cases hadn't ended. No rate was checked for a precursor of Mo, Ru or Hf, on a native oxide, or for any precursor on a layer. The Si₃N₄ slab isn't in its lowest form. The values here count from the slab as it was prepared, unless they say otherwise.", "definitions": "Energies are electronic ones, in eV, with no zero-point term. A binding energy, a top and a reaction energy count from the surface and the molecule apart, and are negative where they lie lower. A reaction's top is its highest saddle, or what stands in for one, and its products may lie higher still. Its barrier is that top above the whole molecule's bound state, as it's given. No barrier was searched between that state and the gas or a path's start, so the desorption barrier is taken as the binding's size. A reaction's values are those of the site where its path was followed, and its product may lie lower at another. A table of the fastest reaction's rates takes each method's own fastest at each temperature. But on a layer each reaction's way in from the gas was followed too, and gives the top where it's the harder step. A layer's loss counts from the intact layer, with any co-reactant apart. It's that of one of the better-held molecules, so a weaker one may go sooner, and the last ones later. A method that has no value for it is given r²SCAN+rVV10's in the fates. Those and the uptakes are a freshly dosed layer's, before any co-reactant. A star marks what is bound to the surface, and ·H a molecule or ligand that has taken up a hydrogen.", "rates": {"about": "Rates are by transition-state theory, from each named method's energies on r²SCAN+rVV10's structures, with a value for each temperature. The spread is the range of the methods' logarithms. rev-vdW-DF2 and optB88-vdW are close kin, so their agreement shows little. Gases are ideal, with their translation, rigid rotation, symmetry number and spin. Calculated vibrations are r²SCAN+rVV10's harmonic ones, of the whole molecule and of the surface's light atoms that it engages. A small imaginary one counts as real, and any under 50 cm⁻¹ is raised to that. Vibrations from the clean face are r²SCAN+rVV10's harmonic ones for the same sort of state without the inhibitor, so they leave out any entropy that crowding takes. Estimated vibrations come from a rule of ours, which turns a gas's rigid motions into soft vibrations and is fitted to calculated ones, so their prefactors are only typical ones. On 919 calculated states, most of them outside that fit, it misses the free energy's thermal part by 12% on average (about 13-fold in a rate at 280 °C), and by far more with bulky ligands, so it's shifted to match a like calculated state where there is one. Every site is taken to cover 0.2 nm², to match the calculated one, to ignore its neighbours and to trap each molecule that strikes it while it's empty. Desorption follows from that by detailed balance. “At once” marks a constant over kT/h, about 10¹³ s⁻¹, where this theory fails and no spread is given. A reaction's rate is how fast an unreacted site is converted for good, if that were its only reaction. A product can fall back until its by-product leaves, or until a further step uses it up, which is assumed to take a second. Only the time that a site spends unreacted is counted, so a rate can exceed that step's. A layer's group that leaves as a molecule counts as lost only once it's in the gas. An H atom that splits off an arriving molecule on a metal is assumed not to return. The rate includes the wait for a molecule, so it can't exceed the collisions, and methods that all reach that limit may still differ on the barrier. Tunnelling, other conformers and a weakly bound molecule's free gliding are left out, so the spread isn't the whole error. These are single steps on an ideal face, and not rates of growth.", "celsius": [150, 250, 350], "pressures_Pa": {"precursor": 10, "inhibitor": 100, "co-reactant": 100}}, "surfaces": {"W(110)": {"is": "bare W(110)", "work_function_eV": {"r²SCAN+rVV10": 4.99}}, "Si₃N₄": {"is": "amorphous Si₃N₄ with 4.3 NH₂ and 4.3 NH per nm²", "note": "This is one patch of 1.2 nm² of one glass, whose sites differ from each other and from other patches'. Its top has tetrahedra that share an edge, which may be unusually reactive.", "slab's_band_edges_from_the_vacuum_eV": {"r²SCAN+rVV10": {"highest_filled": -4.53, "lowest_empty": -0.76}, "HSE06-D3(BJ)": {"highest_filled": -5.15, "lowest_empty": -0.75}}}}, "precursor_on_the_clean_surfaces": {"W(110)": {"cell": "1.13 nm², 64 atoms before the gas, 3×3 k-points and 510 eV", "whole_molecule": {"held_by": "4 bonds between its Hf and the face's W and 3 bonds between its Cl and the face's W", "shortest_distances_Å": {"its Hf to the face's W": 2.76, "its Cl to the face's W": 2.51}, "its_most_stretched_bond": "Hf–Cl, by 10%", "bader_charge_of_the_bound_molecule_e": -0.65, "binding_energy_eV": {"r²SCAN+rVV10": -3.09, "rev-vdW-DF2": -2.74, "optB88-vdW": -2.7, "spread": "0.39 eV (13%)"}, "vibrations": "calculated", "desorption": {"log10_prefactor_per_second_at_250_C": 17.4}}, "fastest_reaction_by_r²SCAN+rVV10_at_250_C": {"equation": "HfCl₄ → HfCl₃* + Cl*", "doubts": ["Some of these results are doubtful; see the notes after them."], "sort": "scission of its Hf–Cl bond", "lengths_at_its_top_Å": {"Hf–Cl, parting": 3.27}, "bader_charge_of_the_gas's_atoms_at_its_end_e": -1.16, "reaction_energy_eV": {"rev-vdW-DF2": -2.66, "optB88-vdW": -2.48}, "vibrations": "calculated", "log10_prefactor_per_second_at_250_C": 12.2, "notes_on_the_results": {"doubts": ["By r²SCAN+rVV10 at 250 °C its product mostly falls back, so its rate rests on the assumed further step, and would be higher if that is quicker, as when its parts move apart on the metal or one of them desorbs."]}}}, "Si₃N₄": {"cell": "1.16 nm², 105 atoms before the gas, 1×1 k-points and 510 eV", "whole_molecule": {"held_by": "2 bonds between its Hf and the face's N and 1 hydrogen bond between its Cl and the face's H", "shortest_distances_Å": {"its Hf to the face's N": 2.32, "its Cl to the face's H": 2.37}, "its_most_stretched_bond": "Hf–Cl, by 7%", "bader_charge_of_the_bound_molecule_e": -0.2, "binding_energy_eV": {"r²SCAN+rVV10": -2.08, "rev-vdW-DF2": -1.84, "optB88-vdW": -2.03, "HSE06-D3(BJ)": -2.35, "ωB97M-V": -2.29, "spread": "0.51 eV (25%)"}, "vibrations": "calculated", "desorption": {"log10_prefactor_per_second_at_250_C": 17.7}}, "fastest_reaction_by_r²SCAN+rVV10_at_250_C": {"equation": "N–H* + HfCl₄ → N–HfCl₃* + HCl", "sort": "exchange of its Cl with the face's N–H", "lengths_at_its_top_Å": {"N–H, parting": 1.52, "Hf–Cl, parting": 4.18, "Hf–N, forming": 2.13}, "reaction_energy_with_the_by_product_in_the_gas_eV": {"r²SCAN+rVV10": -0.81, "rev-vdW-DF2": -0.64, "optB88-vdW": -0.76, "HSE06-D3(BJ)": -1.02, "ωB97M-V": -0.99, "spread": "0.38 eV (47%)"}, "desorption_barrier_of_the_by_product_eV": {"r²SCAN+rVV10": 0.48, "rev-vdW-DF2": 0.44, "optB88-vdW": 0.48, "HSE06-D3(BJ)": 0.49, "ωB97M-V": 0.37, "spread": "0.12 eV (25%)"}, "vibrations": "calculated", "log10_prefactor_per_second_at_250_C": 12.0}}}, "inhibitor_on_the_clean_surfaces": {"W(110)": {"cell": "1.13 nm², 64 atoms before the gas, 3×3 k-points and 510 eV", "whole_molecule": {"held_by": "1 bond between its N and the face's W", "shortest_distances_Å": {"its N to the face's W": 2.39}, "bader_charge_of_the_bound_molecule_e": 0.0, "binding_energy_eV": {"r²SCAN+rVV10": -1.43, "rev-vdW-DF2": -1.23, "optB88-vdW": -1.27, "spread": "0.20 eV (14%)"}, "vibrations": "calculated", "desorption": {"log10_prefactor_per_second_at_250_C": 17.0}}, "fastest_reaction_by_r²SCAN+rVV10_at_250_C": {"equation": "NMe₃ → C₃H₈N* + H*, by C–H scission", "doubts": ["Some of these results are doubtful; see the notes after them."], "sort": "scission of one of its C–H bonds", "lengths_at_its_top_Å": {"C–H, parting": 1.46}, "bader_charge_of_the_gas's_atoms_at_its_end_e": -0.98, "vibrations": "calculated", "log10_prefactor_per_second_at_250_C": 12.5, "notes_on_the_results": {"doubts": ["Its reaction energy is that of a lower form of the product, to which no way was calculated."]}}}, "Si₃N₄": {"cell": "1.16 nm², 105 atoms before the gas, 1×1 k-points and 510 eV", "whole_molecule": {"held_by": "1 hydrogen bond between its N and the face's H", "shortest_distances_Å": {"its N to the face's H": 2.1}, "bader_charge_of_the_bound_molecule_e": 0.0, "binding_energy_eV": {"r²SCAN+rVV10": -0.56, "rev-vdW-DF2": -0.52, "optB88-vdW": -0.65, "HSE06-D3(BJ)": -0.62, "ωB97M-V": -0.6, "spread": "0.13 eV (23%)"}, "vibrations": "calculated", "desorption": {"log10_prefactor_per_second_at_250_C": 15.8}}, "fastest_reaction_by_r²SCAN+rVV10_at_250_C": {"equation": "NMe₃ → C₃H₉N*, with new covalent bonds, with further changes of bonds", "doubts": ["Some of these results are doubtful; see the notes after them."], "sort": "a reaction in which the face's N–Si bond parts", "lengths_at_its_top_Å": {"N–Si, parting": 2.61, "N–Si, forming": 2.3}, "bader_charge_of_the_gas's_atoms_at_its_end_e": 0.01, "vibrations": "calculated", "log10_prefactor_per_second_at_250_C": 11.2, "notes_on_the_results": {"doubts": ["By r²SCAN+rVV10 at 250 °C its product mostly falls back, so its rate rests on the assumed further step, and would be higher if that is quicker.", "Bonds other than its own changed too, and the energies include that."]}}}}, "inhibitor_layers": {"Si₃N₄": {"no_layer": "No layer was built, since by r²SCAN+rVV10 the whole molecule leaves within a second even at 100 °C, and no reaction that was found would leave a lasting product within an hour at 1 kPa and up to 400 °C."}}, "precursor_on_a_full_layer": {"W(110)": {"cell": "1.48 nm², with 144 atoms in the slab and its layer, 2×2 k-points and a cutoff of 510 eV", "doubts": ["Some of these results are doubtful; see the notes after them."], "whole_molecule": {"held_by": "no bond or hydrogen bond, going by distances", "shortest_distances_Å": {"its Hf to an inhibitor's H": 2.97}, "height_of_its_Hf_above_the_undisturbed_layer's_highest_heavy_atom_Å": 2.9, "bader_charge_of_the_bound_molecule_e": -0.19, "binding_energy_eV": {"r²SCAN+rVV10": -0.52, "rev-vdW-DF2": -0.41, "optB88-vdW": -0.56, "spread": "0.15 eV (29%)"}, "vibrations": "estimated", "desorption": {"log10_prefactor_per_second_at_250_C": 16.5}}, "other_reactions": [{"equation": "[C₃H₈N]* + HfCl₄ → Cl* + [C₃H₈N]HfCl₃*, where the inhibitor's group is in square brackets", "doubts": ["Some of these results are doubtful; see the notes after them."], "r²SCAN+rVV10": {"reaction_energy_eV": -0.62}, "notes_on_the_results": {"doubts": ["At 250 °C its product mostly falls back.", "Its product is a neutral HfC₃H₈NCl₃ with no bond to the face or the layer, which could desorb. That wasn't calculated, so its rate isn't that of anything's staying, and leaves out any escape before that product falls back.", "Other bonds changed too, or an inhibitor was pushed up, and the energies include that."]}}], "notes_on_the_results": {"doubts": ["The whole precursor also has a lower state between the inhibitors. The rates don't wait in it, and so may be too high where it's cool."]}}}, "precursor_on_a_layer_with_one_molecule_missing": {"W(110)": {"cell": "1.48 nm², with 132 atoms in the slab and its layer, 2×2 k-points and a cutoff of 510 eV", "not_searched": ["No further reaction was searched, since in the learned potential the precursor reacts freely with the face itself."], "whole_molecule": {"held_by": "no bond or hydrogen bond, going by distances", "shortest_distances_Å": {"its Cl to an inhibitor's H": 2.75}, "height_of_its_Hf_above_the_undisturbed_layer's_highest_heavy_atom_Å": 2.2, "bader_charge_of_the_bound_molecule_e": -0.12, "binding_energy_eV": {"r²SCAN+rVV10": -0.56, "rev-vdW-DF2": -0.48, "optB88-vdW": -0.66, "spread": "0.18 eV (32%)"}, "vibrations": "estimated", "desorption": {"log10_prefactor_per_second_at_250_C": 16.5}}, "fastest_reaction_by_r²SCAN+rVV10_at_250_C": {"equation": "HfCl₄ → HfCl₃* + Cl*", "doubts": ["Some of these results are doubtful; see the notes after them."], "sort": "scission of its Hf–Cl bond", "lengths_at_its_top_Å": {"Hf–Cl, parting": 3.29}, "reaction_energy_eV": {"r²SCAN+rVV10": -1.84, "rev-vdW-DF2": -1.46, "optB88-vdW": -1.47, "spread": "0.38 eV (21%)"}, "vibrations": "from the clean face and estimated", "notes_on_the_results": {"doubts": ["By r²SCAN+rVV10 at 250 °C its product mostly falls back, so its rate rests on the assumed further step, and would be higher if that is quicker, as when its parts move apart on the metal or one of them desorbs.", "The search moved inhibitors by up to 2.1 Å across the face, and the energies include that. No barrier to those moves was calculated, so the layer may block more than this shows."]}}}}, "comparison": {"about": "These are calculated steps on ideal slabs, and no forecast of whether or where a film grows, even where the methods agree. A rule that we built on such steps called 22 of 50 published cases of selective deposition rightly (44%), where always saying “no selectivity” gets 25. What follows comes from the same states as the rates above. The precursor's uptake is how often an empty site gains it for at least a second. Where the bound molecule stays that long, every collision is assumed to count, less any that a calculated saddle before that state turns back. Otherwise it's the collisions times the chance of its likeliest reaction that leaves its central atom there. It has a range where a product can fall back or carry that atom off, or where the whole molecule, if it ignored its neighbours, would fill most sites but leaves within a second, as the further step that uses that state up takes a second or no time. Where r²SCAN+rVV10 has a by-product leave within that second, its calculated exit is the further step, and gives no range. By our own criterion the inhibitor stays where a lone molecule takes the layer's form within 100 s at 100 Pa, and then can't return to the gas within a second. A form that loses an H to a metal, or an acidic one to a bare metallic nitride's N or a metal's adsorbed O (whose hop to the metal is assumed), stays instead unless it's over 0.2 eV uphill in free energy, with that H adsorbed or gone as H₂ at 0.1 Pa, and always where we lack the H's energy. The layer is then taken to be complete, unless heat removes one of its molecules, or takes one over the top of a scission on a metal (other than a β hydrogen's), within a second, which may only thin it, and the precursor then has no rate. Nor has it where a form that wouldn't last crosses such a top, or loses one of two fragments other than H, sooner than it returns to the gas. Otherwise, where no form stays the surface is taken to be clean, though a few molecules may still break there, and where only another form does, whose layer wasn't calculated, the precursor has no rate. A layer is full by our own cut-off on what a further molecule gains, and a missing molecule's site is as it was before the inhibitor came. Further bonds, cross-links and reactions of a molecule's leftover ligands are left out, and only a few sorts of loss were searched. A form that has given off a by-product is assumed not to return, though on a hydroxylated oxide it might, by taking a neighbouring OH's proton.", "the_inhibitor's_fate": {"W(110)": {"note": "These leave out its decomposition, which has no calculated rate.", "r²SCAN+rVV10": ["stays unless it decomposes", "stays unless it decomposes", "stays but may not fill its layer"], "rev-vdW-DF2": ["stays but may not fill its layer", "stays but may not fill its layer", "stays but may not fill its layer"], "optB88-vdW": ["stays but may not fill its layer", "stays but may not fill its layer", "stays but may not fill its layer"]}, "Si₃N₄": {"r²SCAN+rVV10": ["reacts too slowly to stay", "doesn't stay", "doesn't stay"], "rev-vdW-DF2": ["reacts too slowly to stay", "doesn't stay", "doesn't stay"], "optB88-vdW": ["reacts too slowly to stay", "doesn't stay", "doesn't stay"], "HSE06-D3(BJ)": ["doesn't stay", "doesn't stay", "doesn't stay"], "ωB97M-V": ["doesn't stay", "doesn't stay", "doesn't stay"]}}, "log10_of_the_precursor's_uptake_on_W(110)_over_that_on_Si₃N₄": {"without the inhibitor": {"r²SCAN+rVV10": [0.0, 0.0, 0.0], "rev-vdW-DF2": [0.0, 0.0, 0.0], "optB88-vdW": [0.0, 0.0, 0.0], "spread": [0.0, 0.0, 0.0]}}, "at_250_C": {"the inhibitor": "By r²SCAN+rVV10, on W(110) the inhibitor stays unless it decomposes, and on Si₃N₄ it doesn't stay. On W(110) H₂O may remove the layer quickly, but that step has no sound rate. On W(110) no rate is given for the layer's loss by heat.", "without the inhibitor": "By r²SCAN+rVV10, on W(110) the precursor binds by 3.1 eV and stays, and is assumed to be taken up at every collision, which is an upper limit, as any barrier on its way in is left out. On Si₃N₄ the precursor binds by 2.1 eV and stays, and is assumed to be taken up at every collision, which is an upper limit, as any barrier on its way in is left out. Its calculated uptake is within tenfold on the two by all 3 methods. It's over 1 s⁻¹ on both by all 3 methods."}}}